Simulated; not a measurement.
{"formula": "Mg2Au3Al2", "space_group": "C2/m", "property": "optical response and colour of a metal", "method": {"name": "r²SCAN", "program": "dft", "known_error": "In our tests on 21 metals, its reflectance near 633 nm missed the measured one by 4 percentage points in the median, but by 19 to 28 in copper, TiN and AuAl₂, and in an earlier test by 38 in VN."}, "notes": ["The spectrum is that of independent particles, without local fields or spin–orbit coupling. The free electrons' damping isn't calculated, but taken as 0.1 eV. The transitions between bands are smeared by 0.1 eV, and their lifetimes, which would smooth peaks and dips, are left out.", "A reflectance is a flat surface's at normal incidence, and the colour is that of its mirror reflection in daylight. They and ε are means over polarisations. The film is free-standing and has that mean ε, and the sunlight is AM1.5G. The sphere is far smaller than the wavelength, and a value for a range is a mean over photon energy. The dip is the lowest clear local minimum from 390 to 750 nm, and its place is only rough.", "r²SCAN puts the filled d bands of Au too high, so any transitions from them begin too low, in a true metal by some tenths of an eV.", "The lowest plasmon is taken as the first energy at which ε₁ rises through zero with an ε₂ under 2, or under 5 if that zero is sharp. The strongest peak of energy loss can lie far higher. Over 8 eV ε₁ often grazes zero, so the plasmon can be many eV wide, and another zero could have counted. Its energy hasn't been tested against measurement."], "values": {"unscreened_plasma_energy_of_free_electrons_eV": 7.1, "least_unscreened_plasma_energy_over_polarisations_eV": 6.89, "polarisation_of_plasmon_and_onset": "none, as they are those of the mean ε", "lowest_plasmon_eV": 10.55, "interband_onset_eV": null, "reflectance_percent": {"450 nm": 68, "550 nm": 65, "633 nm": 66, "650 nm": 67}, "permittivity_at_633_nm": {"ε1": -13, "ε2": 16}, "dip_in_reflectance": {"wavelength_nm": 580, "reflectance_percent": 63}, "interband_ε2": {"0.5 eV": 77, "0.75 eV": 51, "1 eV": 32, "1.25 eV": 25, "1.5 eV": 19, "2 eV": 15, "3 eV": 10, "5 eV": 3.7}, "plasmonic_quality_−ε1/ε2_at_633_nm": 0.86, "colour_CIELAB": {"L*": 84, "a*": 0, "b*": -3, "C*": 3}, "sunlight_absorbed_by_an_opaque_piece_percent": 25, "daylight_through_a_10_nm_film_percent": 25, "width_of_hyperbolic_range_eV": 0.0, "absorption_of_a_small_sphere_in_water_um2_per_um3": {"400 to 700 nm": 14, "700 to 1350 nm": 3.5}, "mean_interband_ε2_from_800_to_2500_nm": 38}, "structure": {"cell": {"a": 7.835, "b": 4.527, "c": 7.617, "beta": 110.28}, "sites": [["Mg", "4i", 0.3803, 0, 0.1386], ["Au", "2a", 0, 0, 0], ["Au", "4i", 0.2392, 0, 0.7232], ["Al", "4i", 0.1265, 0, 0.3732]], "relaxed_in": "r²SCAN", "starting_structure": "a calculated one from the Alexandria database"}, "ground_state": {"method": "r²SCAN", "program": "dft", "energy_above_hull_meV_per_atom": 69, "magnetic_order": "none"}, "notes_on_the_results": {"notes": ["The free electrons' plasma energy is 7.10 eV (7.5 perpendicular to the ab plane, 6.9 at 22° from b and 6.9 at 23° from a). The mean ε₁ first rises through zero at 8.22 eV, but with an ε₂ of 2.0 that is too damped to count as a plasmon. With such a loss a zero counts only if its width is under a fifth of its energy, and this one's width is 4.36 eV. The lowest zero that is sharp, or has little loss, is the plasmon at 10.55 eV.", "The mean ε₂ of the transitions between bands is already over 1 at 0.3 eV, the lowest energy that is looked at, so no onset is given. A clear window, in which it stays under 1 just above the plasmon, is looked for only where the plasmon lies under 5 eV.", "At 633 nm, by axis, ε is −29 + 22i perpendicular to the ab plane, −6.1 + 13i at 16° from a and −5.8 + 13i at 16° from b. Depending on the polarisation, the reflectance runs from 57 to 81%, a contrast of 24 points.", "The absorption of a small sphere of it in water has no strong, clear peak between 0.5 and 5 eV, but rises to 140 μm² per μm³ by 5 eV. The sphere's plasmon needs ε₁ near −3.5 and a small ε₂.", "The remaining notes are on the crystal's structure and ground state.", "The crystal's structure is within 0.1 Å of space group R-3m.", "The crystal's relaxation began in space group P-1 with 7 atoms in the primitive cell, and ended within 0.03 Å of the higher symmetry of space group C2/m."]}, "run_times": {"this_property": ["r²SCAN single point with independent-particle optics (7 atoms, 500 k-points, 81 bands, k·p interpolation between the k-points): 47 s on 16 vCPUs (AMD EPYC)."]}}